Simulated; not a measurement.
{"film": "amorphous In–Ga oxide (In:Ga = 1:5)", "defect": "an oxygen vacancy", "method": "Plane-wave PAW DFT in VASP 6.6.1, with the potentials In_d, Ga_d_GW, Zn, O and H, at 450 eV, in a periodic amorphous cell of about 72 metal atoms, made self-consistent at the one k-point (¼, ¼, ¼). Each run begins with a rough one in PBEsol, which in a charged cell gives a BRMIX warning, as it starts from neutral atoms. Every run is a single point at a structure that r²SCAN relaxed in our DFT code, in a cell that a learned potential had quenched. A defect's structure is a minimum from a search about one site. It needn't be the lowest there, nor its charge the stable one. The cell has one defect for about 100 O, and a uniform background cancels any charge. Its O are matched to the perfect film's by the least movement, which also names any vacant site, and a distance from the defect is from the nearest of that site and its H. r²SCAN and LAK are meta-GGAs, and HSE06 is a screened hybrid. A hyperfine coupling, as ESR or ENDOR sees it, is between the cell's one unpaired electron and a nucleus, with the atoms at rest, scalar relativity and no spin–orbit coupling. It has an isotropic (Fermi contact) part and a dipolar one, and its principal values include both. The core's polarisation is included for O, and left out for the metals. The nuclear g-factors are 5.586 for ¹H, −0.758 for ¹⁷O, 1.231 for ¹¹⁵In, 1.344 for ⁶⁹Ga and 0.350 for ⁶⁷Zn, from PySCF's table. An atom's spin is that within its own sphere, so the atoms' spins add up to less than one, and H's small sphere holds only about 37% of a neutral H atom's. The spread is the share of the atoms over which the spin lies, by the participation ratio of their spins' sizes. The pattern's standard deviation is that in field of all the ESR lines together, resolved splittings included, from the couplings of all the cell's In, Ga and H, taken as those isotopes, over all directions, at a g of 2 and in a much greater field. It isn't one line's width, and where one nucleus gives most of it, ESR may see separate lines. In, Ga and Zn count as bonded to O within 2.65, 2.35 and 2.5 Å, and to H within 2.45, 2.2 and 2.25, and H to O within 1.3.", "film's_making": "The film is modelled by 8 cubic, periodic and stoichiometric cells of 180 atoms, with no surface and no hydrogen of their own. A learned potential cooled each from a melt, at 10 K/ps from 1,900 to 700 K, at no pressure. r²SCAN relaxed the cells to zero pressure, though a cube keeps a shear stress of about 1 GPa, and aged them: it put a vacancy (neutral, and +2) or a proton at each O, or a hydride beside each metal atom, relaxed, undid that and relaxed again, and kept any form that was over 0.04 eV lower with no O–O or metal–metal bond. A wider search can still find lower ones. A sputtered or ALD film isn't made so, and its structure may differ.", "known_errors": "Such a form is almost never the stable one, and many sites have none. Of about 2,100, 99% lay over the mean of the two neighbouring charges in HSE06, and a neutral H atom by 1.7 to 3.2 eV. In eight small radicals in r²SCAN, each element's largest principal values were on average within 3% of those of PySCF with all electrons. In another, whose spin lies in a p orbital of O, r²SCAN's isotropic part there was 50% too large, and HSE06's 4%. At a Zn with spin in its d shell, the core's term that is left out can exceed the isotropic coupling. In six defects' cells in r²SCAN, four k-points moved the largest isotropic coupling by at most 3%, though in three the gap closed, so a larger cell, which wasn't tried, might not hold the electron so. LAK's and HSE06's values are at r²SCAN's structure, and would differ at their own. No second code has repeated a film.", "lab_check": "Against the largest principal values at ten nuclei, of interstitial Zn in ZnSe, H in CaF₂, muonium in MgO and the radicals ZnH, GaO and InO, HSE06's median miss was 5%, with eight within 30%, which passes our bars of 15% and three quarters. r²SCAN's was 5%, and LAK's 6%. But the only Ga and In among them, in GaO and InO, were 46 and 68% too small in HSE06, 30 and 44% in r²SCAN, and 10 and 12% in LAK. We found no measured coupling of a vacancy, or in a film.", "series": "Hyperfine couplings: oxygen vacancies in amorphous In–Ga oxide (In:Ga = 1:5)", "cell": {"name": "cell 1, site 116", "atoms_with_no_defect": "In12 Ga60 O108", "side_Å": 12.97, "film's_density_g/cm³": 5.5}, "charge": "+1", "metals_about_the_vacant_site_in_the_perfect_film": "Ga4", "atoms_within_4_Å_of_the_defect_or_described_below,_by_their_numbers_in_this_cell,_xyz_in_Å": "the vacant site: 0.00 0.00 0.00; Ga 31: 0.55 0.30 -1.81; Ga 41: 0.65 -2.06 -0.23; O 163: -0.07 0.88 2.04; Ga 48: 1.58 0.29 1.63; Ga 28: -1.73 0.15 1.62; O 103: -0.62 -2.02 1.34; O 138: 2.00 -1.37 0.95; O 159: -1.01 -1.96 -1.40; O 139: 1.55 -1.23 -1.73; O 95: 1.52 1.87 -1.77; O 83: -2.40 1.74 0.75; O 80: 2.57 1.59 0.76; O 153: -3.03 -0.73 0.59; O 152: -0.72 0.58 -3.10; O 125: 0.00 3.27 0.54; Ga 59: 1.71 3.02 -0.18; In 9: -2.37 -2.61 0.08; Ga 53: -1.72 3.21 -0.12; Ga 42: -2.22 1.51 -2.67; In 1: -0.31 2.95 2.60; O 106: 0.63 -3.86 -0.59; Ga 63: 3.33 -1.59 -2.33; Ga 65: -1.14 0.00 -4.99", "about_this_form": ["In r²SCAN this form's highest filled level lies over the conduction edge or within 0.6 eV of it, so in a larger cell the band may take its electrons."], "electrons": "one more than O²⁻, OH⁻, H⁻ and H₂ need", "spin's_spread": {"r²SCAN": 0.043, "LAK": 0.039, "HSE06": 0.033}, "atom_with_the_most_spin_in_its_sphere": {"r²SCAN": "Ga 31", "LAK": "Ga 31", "HSE06": "Ga 31"}, "nuclei,_which_are_any_H_and_the_atoms_with_the_most_spin_or_contact_density": [{"nucleus": "⁶⁹Ga of atom 31", "neighbours": "O at 1.83, 1.83 and 1.85 Å; nearest metal Ga at 2.84 Å", "from_the_defect_Å": 1.91, "in_the_perfect_film": "O at 1.82, 1.83, 1.84 and 1.89 Å; nearest metal Ga at 2.75 Å", "moved_from_there_Å": 0.04, "spin_in_s,_p_and_d": {"r²SCAN": "0.096 0.089 0.010", "LAK": "0.100 0.092 0.010", "HSE06": "0.102 0.094 0.013"}, "isotropic_coupling_MHz": {"r²SCAN": 1894, "LAK": 1980, "HSE06": 1976}, "principal_values_MHz": {"r²SCAN": [1834, 1835, 2012], "LAK": [1913, 1915, 2111], "HSE06": [1912, 1913, 2103]}}, {"nucleus": "¹⁷O of atom 139", "neighbours_(and_how_many_O_each_metal_has)": "Ga at 1.83 Å (3 O), Ga at 1.91 Å (5 O), Ga at 1.93 Å (5 O)", "from_the_defect_Å": 2.63, "in_the_perfect_film": "Ga at 1.83 Å (4 O), Ga at 1.88 Å (5 O), Ga at 1.97 Å (6 O)", "moved_from_there_Å": 0.06, "spin_in_s,_p_and_d": {"r²SCAN": "0.008 0.045 0.000", "LAK": "0.008 0.048 0.000", "HSE06": "0.009 0.046 0.000"}, "isotropic_coupling_MHz": {"r²SCAN": -76, "LAK": -78, "HSE06": -81}, "principal_values_MHz": {"r²SCAN": [-67, -67, -95], "LAK": [-68, -69, -96], "HSE06": [-71, -72, -101]}}, {"nucleus": "¹⁷O of atom 95", "neighbours_(and_how_many_O_each_metal_has)": "Ga at 1.85 Å (3 O), Ga at 1.86 Å (4 O), Ga at 1.97 Å (5 O)", "from_the_defect_Å": 2.99, "in_the_perfect_film": "Ga at 1.84 Å (4 O), Ga at 1.85 Å (4 O), Ga at 1.97 Å (5 O)", "moved_from_there_Å": 0.03, "spin_in_s,_p_and_d": {"r²SCAN": "0.007 0.033 0.000", "LAK": "0.007 0.036 0.000", "HSE06": "0.008 0.033 0.000"}, "isotropic_coupling_MHz": {"r²SCAN": -65.6, "LAK": -67.6, "HSE06": -69.0}, "principal_values_MHz": {"r²SCAN": [-58.6, -58.9, -79.4], "LAK": [-60.6, -60.7, -81.6], "HSE06": [-61.6, -62.0, -83.3]}}, {"nucleus": "⁶⁹Ga of atom 63", "neighbours": "O at 1.91, 1.92, 1.94, 1.96 and 1.97 Å; nearest metal Ga at 3.15 Å", "from_the_defect_Å": 4.36, "in_the_perfect_film": "O at 1.88, 1.93, 1.94, 1.97 and 1.98 Å; nearest metal Ga at 3.17 Å", "moved_from_there_Å": 0.01, "spin_in_s,_p_and_d": {"r²SCAN": "0.009 0.003 0.001", "LAK": "0.008 0.003 0.001", "HSE06": "0.008 0.004 0.001"}, "isotropic_coupling_MHz": {"r²SCAN": 176, "LAK": 161, "HSE06": 158}, "principal_values_MHz": {"r²SCAN": [173, 173, 181], "LAK": [158, 158, 167], "HSE06": [155, 156, 164]}}, {"nucleus": "⁶⁹Ga of atom 65", "neighbours": "O at 1.91, 1.92, 1.95, 2.02 and 2.06 Å; nearest metal Ga at 2.96 Å", "from_the_defect_Å": 5.12, "in_the_perfect_film": "O at 1.91, 1.92, 1.93, 2.05 and 2.07 Å; nearest metal Ga at 2.98 Å", "moved_from_there_Å": 0.01, "spin_in_s,_p_and_d": {"r²SCAN": "0.007 0.003 0.000", "LAK": "0.006 0.003 0.001", "HSE06": "0.006 0.003 0.001"}, "isotropic_coupling_MHz": {"r²SCAN": 138, "LAK": 121, "HSE06": 121}, "principal_values_MHz": {"r²SCAN": [135, 136, 142], "LAK": [118, 118, 126], "HSE06": [118, 119, 126]}}, {"nucleus": "¹¹⁵In of atom 9", "neighbours": "O at 2.06, 2.07, 2.11, 2.15 and 2.23 Å; nearest metal Ga at 3.08 Å", "from_the_defect_Å": 3.52, "in_the_perfect_film": "O at 2.08, 2.08, 2.08, 2.16 and 2.20 Å; nearest metal Ga at 3.05 Å", "moved_from_there_Å": 0.05, "spin_in_s,_p_and_d": {"r²SCAN": "0.004 0.000 0.000", "LAK": "0.003 0.000 0.000", "HSE06": "0.003 0.000 0.000"}, "isotropic_coupling_MHz": {"r²SCAN": 120, "LAK": 91, "HSE06": 97}, "principal_values_MHz": {"r²SCAN": [120, 120, 121], "LAK": [91, 91, 92], "HSE06": [96, 97, 98]}}], "ESR_pattern's_standard_deviation_mT": {"whole": {"r²SCAN": 80.0, "LAK": 81.6, "HSE06": 81.5}, "without_the_nucleus_that_adds_most": {"r²SCAN": 26.0, "LAK": 20.0, "HSE06": 20.1}}, "run_times": ["r²SCAN single point with spin, and hyperfine couplings, in VASP (179 atoms): 1,526 s on 16 vCPUs (Intel Xeon).", "LAK single point with spin, and hyperfine couplings, in VASP (179 atoms): 2,041 s on 16 vCPUs (Intel Xeon).", "HSE06 single point with spin, and hyperfine couplings, in VASP (179 atoms): 4,361 s on 32 vCPUs (Intel Xeon)."]}